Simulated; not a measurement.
{"subject": "A step of wet etching: the Si–N bond of Si(NH₂)₃–NHCH₃, attacked in water by F⁻, with 3 further water molecules", "context": "The cluster is a free molecule that stands for one site of SiCN, with no lattice to hold it. The etchant is met in ammonium fluoride and buffered HF. Clusters and etchants are crossed systematically, so this needn't be a workable etch, and one step's rate isn't a film's etch rate.", "cluster_smiles": "C[NH:2][Si:1](N)(N)N", "etchant_smiles": "[F-:3]", "numbered_atoms": "1 is the centre, 2 leaves it, and 3 or an atom like it attacks. Protons on N, O, S and halogens are free to move, so the names are of the starting forms.", "total_charge": -1, "method": {"search": "A learned potential (OrbMol-v2), with a correction for the solvent that we fitted to DFT, searched at random for the complexes, intermediates and saddles, with protons passing directly or by way of the other molecules. It kept only paths on which the named etchant breaks the named bond, though a water may bind the centre too, and which leave the cluster's other bonds whole. So an attack by another of the molecules, on another bond or on a capping group may be faster. Most of that search ran on a quicker network that we taught to copy the potential, which then refined the lowest. All structures are closed shells, so no path by way of radicals, or of the solid's own electrons and holes, was searched.", "structures_and_vibrations": "B3LYP-D4 in PySCF, in a C-PCM continuum of water with SMD's radii (but at least 2 Å for metals), then converged the lowest candidates, followed each saddle downhill to both its ends by relaxations in short steps, and gave the vibrations, by differences of its forces. Its basis is def2-SVP on H to F, and def2-TZVP on heavier atoms without the main groups' f functions, with diffuse functions on N, chalcogens and halogens. Every structure, vibration and energy here is from DFT or beyond. ", "energies": "Final energies are single points by PySCF, in the def2-TZVPD basis with density fitting, in SMD's continuum of water at 25 °C, with SMD18's radii for Br and I and at least 2 Å for each metal. Elements past Kr have def2's scalar-relativistic core potentials, and there is no other relativity, no spin–orbit coupling and no counterpoise correction. The second continuum is C-PCM, with 1.2 times the van der Waals radii (1.32 Å for H, and at least 2.4 Å for metals) and no surface tensions. The values in a vacuum are on the same structures. There most ions with two or more negative charges don't bind their last electrons, which only the basis holds in. CCSD(T) is a composite estimate of its basis limit in a vacuum, with ωB97M-V's solvation energy added: Hartree–Fock in quadruple zeta, MP2's correlation extrapolated from triple and quadruple zeta (both by PySCF), and Psi4's DLPNO-CCSD(T) less its local MP2 in triple zeta, with its normal cut-offs, but for a tight one on pairs and looser ones on triples. The bases are jun-cc-pV(n+d)Z for H, B to F and Al to Cl, cc-pwCVnZ for the d block, and aug-cc-pwCVnZ less its highest diffuse shell for the heavier p block, with core potentials from Cu on. The d block's outer cores and the heavier p block's d shells are correlated, and other cores are frozen. On 14 small reactions of ours, the local approximation was 0.014 eV (0.6% of their mean size) from canonical CCSD(T) on average, and at most 0.04 eV (3%), and bound every complex a little too weakly.", "charges_and_bond_orders": "Charges, Wiberg's bond orders (both in intrinsic atomic orbitals) and frontier levels are ωB97M-V's in SMD. Atoms are numbered by their lines in that point's own structure, and angles are in degrees.", "free_energies": "A free energy adds to each method's energy the zero-point and thermal terms of a rigid rotor and harmonic oscillator, with Grimme's free-rotor entropy for soft modes, at 1 mol/L. Each state is the lowest arrangement that was found for it, with no symmetry number or entropy of conformers, so values are for one bond. Changes of conformer and of hydrogen bonds, the moves of protons away from an intermediate's centre or within the reactants' and products' complexes, and a metal's uptake of water are all taken to be fast.", "barriers_and_rates": "The barrier is the largest rise in free energy along the path, from the separate reactants, their complex, or any intermediate that is reached before that rise's top. B3LYP-D4, with estimated thermal terms, judges which minima off the path are so reached. But where such a minimum seemed deep enough to raise the barrier, and its way in lay within about 30 kJ/mol of that top, ωB97M-V at 25 °C settles it for all methods. Every method's barrier is along the path that is lowest by ωB97M-V, which needn't be its own lowest. Rates are Eyring's, with no tunnelling or recrossing. The continuum is that of pure water at 25 °C at every temperature, which is a rough stand-in for a hot or concentrated bath, and its own entropy is counted in the energy. Bringing molecules together costs a gas's entropy here, so a barrier from the separate reactants probably grows too fast with temperature, by roughly 15 kJ/mol in 100 K, and these rates give no reliable activation energy."}, "known_errors": "These calculations missed their check against measurements, in every method. On 31 measured rates of molecules in water, ωB97M-V's barriers are 13 kJ/mol (17%) off on average, which is over a hundredfold in rate. It orders 49 of 53 clearly different pairs of molecules' rates rightly, but its differences are about as far off as the measured ones are large. Against 19 etch rates of Si, Ge and their compounds, each taken as one site's barrier, it's 27 kJ/mol (30%) off, and orders only 16 of 21 clear pairs rightly, so it doesn't predict selectivities. Its 22 activation energies are 30 kJ/mol (51%) too low on average. No molecule tested an oxidation, fluoride's attack on Si, or any bond of Si or Ge but Si–O, and nothing tested HfO₂, ZrO₂, a low-k film or any III–V compound but AlN. For Si–N bonds, ωB97M-V's barriers are 38 kJ/mol (40%) too low on average against six etch rates of silicon nitride, and they wrongly make it faster than silica in dilute HF. In our own tests, three new searches in place of the one, with an earlier and less thorough way of following them up, moved 102 barriers by 4 kJ/mol (6%) on average, 13 of them by over 10, and by at most 26. Converging and vibrating the structures again in a triple-zeta basis on every atom moved 21 smaller cases' barriers by 1.2 kJ/mol (1.4%) on average, and by at most 4. The forces leave out the grid's response. Adding it, on a finer grid, moved 34 structures' free energies by 0.3 kJ/mol on average (0.4% of a typical barrier), and by at most 3.", "separate_reactants": {"about": "The zero of every level is the cluster alone at 1 mol/L, and the etchant together with its waters at 1 mol/L, each in the continuum.", "cluster": {"centre": "Si3", "centre's_charge": 1.72, "centre's_neighbours": [{"atoms": "Si3–N2", "group": "NH(C), which leaves", "length_ang": 1.722, "bond_order": 0.78, "charge": -0.88, "hydrogen_bonds_accepted": 0}, {"atoms": "Si3–N4", "group": "NH₂", "length_ang": 1.725, "bond_order": 0.8, "charge": -1.06, "hydrogen_bonds_accepted": 0, "angle_from_the_leaving_atom": 103}, {"atoms": "Si3–N5", "group": "NH₂", "length_ang": 1.723, "bond_order": 0.8, "charge": -1.06, "hydrogen_bonds_accepted": 0, "angle_from_the_leaving_atom": 105}, {"atoms": "Si3–N6", "group": "NH₂", "length_ang": 1.726, "bond_order": 0.79, "charge": -1.06, "hydrogen_bonds_accepted": 0, "angle_from_the_leaving_atom": 122}], "highest_filled_eV": -8.701, "lowest_empty_eV": 0.886}, "etchant_with_its_waters": {"molecules": "F⁻ + 3 H₂O", "highest_filled_eV": -11.043, "imaginary_modes_counted_as_real_per_cm": ["44i"]}}, "mechanism": "associative: the centre takes a new group, and the bond breaks afterwards", "lowest_path_found": [{"point": "the reactants' complex", "molecules": "SiCH₁₀N₄ + F⁻ + 3 H₂O", "free_energy_at_25_C_kJ_per_mol": {"ωB97M-V": 27.0, "PBE0-D3(BJ)": 22.7, "r²SCAN-D4": 19.2, "LC-ωPBE-D3(BJ)": 28.8, "CCSD(T)": 29.4, "ωB97M-V in C-PCM": 33.0}, "energy_without_thermal_terms_by_ωB97M-V_kJ_per_mol": -40.8, "centre": "Si3", "centre's_charge": 1.73, "centre's_neighbours": [{"atoms": "Si3–N2", "group": "NH(C), which leaves", "length_ang": 1.739, "bond_order": 0.73, "charge": -0.85, "hydrogen_bonds_accepted": 1}, {"atoms": "Si3–N4", "group": "NH₂", "length_ang": 1.736, "bond_order": 0.76, "charge": -1.03, "hydrogen_bonds_accepted": 1, "angle_from_the_leaving_atom": 104}, {"atoms": "Si3–N5", "group": "NH₂", "length_ang": 1.719, "bond_order": 0.82, "charge": -1.05, "hydrogen_bonds_accepted": 0, "angle_from_the_leaving_atom": 121}, {"atoms": "Si3–N6", "group": "NH₂", "length_ang": 1.716, "bond_order": 0.82, "charge": -1.05, "hydrogen_bonds_accepted": 0, "angle_from_the_leaving_atom": 103}], "imaginary_modes_counted_as_real_per_cm": ["8i"]}, {"point": "saddle 1", "what": "Between the two ends of its descents, Si3–F7 forms.", "unstable_mode_per_cm": "156i", "that_mode_mostly_changes": ["Si3–F7"], "free_energy_at_25_C_kJ_per_mol": {"ωB97M-V": 73.7, "PBE0-D3(BJ)": 75.3, "r²SCAN-D4": 66.3, "LC-ωPBE-D3(BJ)": 80.3, "CCSD(T)": 80.0, "ωB97M-V in C-PCM": 75.4}, "energy_without_thermal_terms_by_ωB97M-V_kJ_per_mol": -5.0, "centre": "Si3", "centre's_charge": 1.72, "centre's_neighbours": [{"atoms": "Si3–N2", "group": "NH(C), which leaves", "length_ang": 1.777, "bond_order": 0.68, "charge": -0.84, "hydrogen_bonds_accepted": 1}, {"atoms": "Si3–N4", "group": "NH₂", "length_ang": 1.73, "bond_order": 0.8, "charge": -1.05, "hydrogen_bonds_accepted": 0, "angle_from_the_leaving_atom": 104}, {"atoms": "Si3–N5", "group": "NH₂", "length_ang": 1.731, "bond_order": 0.8, "charge": -1.05, "hydrogen_bonds_accepted": 0, "angle_from_the_leaving_atom": 98}, {"atoms": "Si3–N6", "group": "NH₂", "length_ang": 1.761, "bond_order": 0.71, "charge": -0.99, "hydrogen_bonds_accepted": 1, "angle_from_the_leaving_atom": 100}, {"atoms": "Si3–F7", "group": "F", "length_ang": 2.362, "bond_order": 0.16, "charge": -0.76, "hydrogen_bonds_accepted": 1, "angle_from_the_leaving_atom": 176}]}, {"point": "intermediate 1", "what": "an adduct", "molecules": "SiCH₁₀N₄F⁻ + 3 H₂O", "free_energy_at_25_C_kJ_per_mol": {"ωB97M-V": 56.4, "PBE0-D3(BJ)": 52.2, "r²SCAN-D4": 42.5, "LC-ωPBE-D3(BJ)": 62.2, "CCSD(T)": 56.0, "ωB97M-V in C-PCM": 56.3}, "energy_without_thermal_terms_by_ωB97M-V_kJ_per_mol": -28.6, "centre": "Si3", "centre's_charge": 1.73, "centre's_neighbours": [{"atoms": "Si3–N2", "group": "NH(C), which leaves", "length_ang": 1.865, "bond_order": 0.57, "charge": -0.82, "hydrogen_bonds_accepted": 1}, {"atoms": "Si3–N4", "group": "NH₂", "length_ang": 1.747, "bond_order": 0.78, "charge": -1.04, "hydrogen_bonds_accepted": 0, "angle_from_the_leaving_atom": 96}, {"atoms": "Si3–N5", "group": "NH₂", "length_ang": 1.783, "bond_order": 0.7, "charge": -1.0, "hydrogen_bonds_accepted": 1, "angle_from_the_leaving_atom": 90}, {"atoms": "Si3–N6", "group": "NH₂", "length_ang": 1.778, "bond_order": 0.7, "charge": -0.99, "hydrogen_bonds_accepted": 1, "angle_from_the_leaving_atom": 92}, {"atoms": "Si3–F7", "group": "F", "length_ang": 1.798, "bond_order": 0.41, "charge": -0.7, "hydrogen_bonds_accepted": 0, "angle_from_the_leaving_atom": 176}]}, {"point": "saddle 2", "what": "Between the two ends of its descents, H25 moves from O8 to N2.", "unstable_mode_per_cm": "959i", "that_mode_mostly_changes": ["N2–H25", "O8–H25"], "free_energy_at_25_C_kJ_per_mol": {"ωB97M-V": 53.2, "PBE0-D3(BJ)": 45.7, "r²SCAN-D4": 33.4, "LC-ωPBE-D3(BJ)": 55.9, "CCSD(T)": 53.8, "ωB97M-V in C-PCM": 55.9}, "energy_without_thermal_terms_by_ωB97M-V_kJ_per_mol": -21.9, "note": "By ωB97M-V, with the thermal terms, it lies under a neighbouring minimum, and so is no barrier from that side.", "centre": "Si3", "centre's_charge": 1.74, "centre's_neighbours": [{"atoms": "Si3–N2", "group": "NH(C), which leaves", "length_ang": 1.907, "bond_order": 0.52, "charge": -0.75, "hydrogen_bonds_accepted": 1}, {"atoms": "Si3–N4", "group": "NH₂", "length_ang": 1.775, "bond_order": 0.7, "charge": -1.0, "hydrogen_bonds_accepted": 1, "angle_from_the_leaving_atom": 90}, {"atoms": "Si3–N5", "group": "NH₂", "length_ang": 1.741, "bond_order": 0.79, "charge": -1.04, "hydrogen_bonds_accepted": 0, "angle_from_the_leaving_atom": 93}, {"atoms": "Si3–N6", "group": "NH₂", "length_ang": 1.773, "bond_order": 0.7, "charge": -1.0, "hydrogen_bonds_accepted": 1, "angle_from_the_leaving_atom": 92}, {"atoms": "Si3–F7", "group": "F", "length_ang": 1.775, "bond_order": 0.43, "charge": -0.69, "hydrogen_bonds_accepted": 0, "angle_from_the_leaving_atom": 177}], "other_changing_bonds": [{"atoms": "N2–H25", "length_ang": 1.343, "bond_order": 0.4}, {"atoms": "O8–H25", "length_ang": 1.186, "bond_order": 0.47}]}, {"point": "intermediate 2", "what": "an adduct", "molecules": "SiCH₁₁N₄F + OH⁻ + 2 H₂O", "free_energy_at_25_C_kJ_per_mol": {"ωB97M-V": 34.4, "PBE0-D3(BJ)": 34.5, "r²SCAN-D4": 24.2, "LC-ωPBE-D3(BJ)": 38.6, "CCSD(T)": 34.7, "ωB97M-V in C-PCM": 40.6}, "energy_without_thermal_terms_by_ωB97M-V_kJ_per_mol": -44.4, "centre": "Si3", "centre's_charge": 1.75, "centre's_neighbours": [{"atoms": "Si3–N2", "group": "NH₂(C), which leaves", "length_ang": 2.014, "bond_order": 0.41, "charge": -0.64, "hydrogen_bonds_accepted": 0}, {"atoms": "Si3–N4", "group": "NH₂", "length_ang": 1.736, "bond_order": 0.78, "charge": -1.05, "hydrogen_bonds_accepted": 0, "angle_from_the_leaving_atom": 89}, {"atoms": "Si3–N5", "group": "NH₂", "length_ang": 1.74, "bond_order": 0.78, "charge": -1.05, "hydrogen_bonds_accepted": 0, "angle_from_the_leaving_atom": 90}, {"atoms": "Si3–N6", "group": "NH₂", "length_ang": 1.767, "bond_order": 0.7, "charge": -1.02, "hydrogen_bonds_accepted": 1, "angle_from_the_leaving_atom": 88}, {"atoms": "Si3–F7", "group": "F", "length_ang": 1.735, "bond_order": 0.47, "charge": -0.67, "hydrogen_bonds_accepted": 0, "angle_from_the_leaving_atom": 179}]}, {"point": "saddle 3", "what": "Between the two ends of its descents, Si3–N2 breaks.", "unstable_mode_per_cm": "60i", "that_mode_mostly_changes": ["N2–Si3"], "free_energy_at_25_C_kJ_per_mol": {"ωB97M-V": 56.4, "PBE0-D3(BJ)": 57.3, "r²SCAN-D4": 47.7, "LC-ωPBE-D3(BJ)": 65.3, "CCSD(T)": 59.7, "ωB97M-V in C-PCM": 67.7}, "energy_without_thermal_terms_by_ωB97M-V_kJ_per_mol": -6.8, "centre": "Si3", "centre's_charge": 1.84, "centre's_neighbours": [{"atoms": "Si3–N2", "group": "NH₂(C), which leaves", "length_ang": 3.074, "bond_order": 0.06, "charge": -0.69, "hydrogen_bonds_accepted": 0}, {"atoms": "Si3–N4", "group": "NH₂", "length_ang": 1.705, "bond_order": 0.84, "charge": -1.05, "hydrogen_bonds_accepted": 0, "angle_from_the_leaving_atom": 74}, {"atoms": "Si3–N5", "group": "NH₂", "length_ang": 1.718, "bond_order": 0.79, "charge": -1.03, "hydrogen_bonds_accepted": 1, "angle_from_the_leaving_atom": 73}, {"atoms": "Si3–N6", "group": "NH₂", "length_ang": 1.725, "bond_order": 0.79, "charge": -1.03, "hydrogen_bonds_accepted": 1, "angle_from_the_leaving_atom": 173}, {"atoms": "Si3–F7", "group": "F", "length_ang": 1.63, "bond_order": 0.59, "charge": -0.6, "hydrogen_bonds_accepted": 0, "angle_from_the_leaving_atom": 72}]}, {"point": "the products' complex", "molecules": "SiH₇N₃OF⁻ + CH₅N + 2 H₂O", "free_energy_at_25_C_kJ_per_mol": {"ωB97M-V": 2.5, "PBE0-D3(BJ)": 4.2, "r²SCAN-D4": -10.0, "LC-ωPBE-D3(BJ)": 10.9, "CCSD(T)": 4.2, "ωB97M-V in C-PCM": 10.3}, "energy_without_thermal_terms_by_ωB97M-V_kJ_per_mol": -76.0, "centre": "Si3", "centre's_charge": 1.77, "centre's_neighbours": [{"atoms": "Si3–N2", "group": "NH₂(C), which leaves", "length_ang": 4.05, "bond_order": 0, "charge": -0.68, "hydrogen_bonds_accepted": 1}, {"atoms": "Si3–N4", "group": "NH₃", "length_ang": 2.133, "bond_order": 0.32, "charge": -0.78, "hydrogen_bonds_accepted": 0}, {"atoms": "Si3–N5", "group": "NH₂", "length_ang": 1.76, "bond_order": 0.72, "charge": -1.04, "hydrogen_bonds_accepted": 1}, {"atoms": "Si3–N6", "group": "NH₂", "length_ang": 1.75, "bond_order": 0.75, "charge": -1.06, "hydrogen_bonds_accepted": 0}, {"atoms": "Si3–F7", "group": "F", "length_ang": 1.737, "bond_order": 0.47, "charge": -0.67, "hydrogen_bonds_accepted": 0}, {"atoms": "Si3–O8", "group": "O", "length_ang": 1.618, "bond_order": 0.88, "charge": -1.1, "hydrogen_bonds_accepted": 2}]}], "barrier": {"at_25_C_kJ_per_mol": {"ωB97M-V": 73.7, "PBE0-D3(BJ)": 75.3, "r²SCAN-D4": 66.3, "LC-ωPBE-D3(BJ)": 80.3, "CCSD(T)": 80.0, "ωB97M-V in C-PCM": 75.4}, "range_over_the_methods_kJ_per_mol": 14.0, "that_range_as_percent_of_ωB97M-V's_barrier": 19, "by_ωB97M-V_it_runs": "from the separate reactants to saddle 1", "its_parts_by_ωB97M-V_kJ_per_mol": {"energy_in_a_vacuum": -34.9, "the_continuum": 29.8, "zero_point_energy": 16.3, "thermal_enthalpy": -6.9, "minus_T_times_entropy": 69.3}, "the_same_rise_by_the_structures'_B3LYP-D4_kJ_per_mol": 80.5}, "rates": [{"celsius": 25, "barrier_by_ωB97M-V_kJ_per_mol": 73.7, "log10_of_the_rate_per_second_with_1_mol_per_L_of_etchant": {"ωB97M-V": -0.1, "PBE0-D3(BJ)": -0.4, "r²SCAN-D4": 1.2, "LC-ωPBE-D3(BJ)": -1.3, "CCSD(T)": -1.2, "ωB97M-V in C-PCM": -0.4}, "log10_of_the_dilute_rate_constant_from_the_separate_reactants_by_ωB97M-V_L_per_mol_s": -0.1}, {"celsius": 80, "barrier_by_ωB97M-V_kJ_per_mol": 85.9, "log10_of_the_rate_per_second_with_1_mol_per_L_of_etchant": {"ωB97M-V": 0.2, "PBE0-D3(BJ)": -0.1, "r²SCAN-D4": 1.3, "LC-ωPBE-D3(BJ)": -0.8, "CCSD(T)": -0.8, "ωB97M-V in C-PCM": -0.1}}], "net_reaction": {"about": "That bond's reaction with the neutral reagent, between separate molecules in the continuum with no explicit water, each at 1 mol/L but for water, which is pure. Against eight measured equilibria, ωB97M-V's net reactions are 28 kJ/mol (109%) too favourable for the four in which HF replaces a borate's OH, and 6 (47%) off on average for the rest. Against the NBS tables (Wagman et al., J. Phys. Chem. Ref. Data 11, Suppl. 2, 1982), ωB97M-V in SMD hydrates a lone HF 14 kJ/mol (43%) too weakly, and a water 4 kJ/mol (16%) too strongly, which by itself makes the side with HF too high.", "smiles": "CN[Si](N)(N)N + F >> CN + N[Si](N)(N)F", "free_energy_at_25_C_kJ_per_mol": {"ωB97M-V": -103.1, "PBE0-D3(BJ)": -98.7, "r²SCAN-D4": -106.6, "LC-ωPBE-D3(BJ)": -99.7, "CCSD(T)": -100.8, "ωB97M-V in C-PCM": -98.2}, "energy_without_thermal_terms_by_ωB97M-V_kJ_per_mol": -96.4}, "other_saddles_or_held_points": {"about": "These are the structures' own B3LYP-D4 energies, with no thermal terms, above the reactants' complex. None is on the paths above.", "list": [{"between": ["intermediate 1", "an adduct"], "is_a_saddle": true, "energy_kJ_per_mol": 39.8, "changing_bonds_ang": ["N–H 1.31", "O–H 1.21"]}, {"between": ["the reactants' complex", "intermediate 2"], "is_a_saddle": true, "energy_kJ_per_mol": 54.2, "changing_bonds_ang": ["Si–F 2.40"]}, {"between": ["the reactants' complex", "an adduct"], "is_a_saddle": true, "energy_kJ_per_mol": 64.0, "changing_bonds_ang": ["Si–F 2.45"]}]}, "starts_in_the_search": 9280, "series": ["Si(NH₂)₃ bound to N, in which what changes is the group that leaves", "Si(NH₂)₃–NHCH₃ with each etchant"], "structures_ang": {"the separate cluster": ["C -0.129 0.070 -2.218", "N -0.787 -0.070 -0.924", "Si -0.016 -0.029 0.616", "N -1.343 -0.148 1.712", "N 1.010 1.353 0.548", "N 1.052 -1.277 1.146", "H -0.829 0.451 -2.980", "H 0.296 -0.878 -2.601", "H 0.699 0.791 -2.144", "H -1.630 -0.639 -0.977", "H -1.158 -0.276 2.704", "H -2.163 0.440 1.578", "H 1.666 1.537 1.304", "H 0.668 2.224 0.150", "H 0.682 -2.203 1.347", "H 1.982 -1.349 0.738"], "the reactants' complex": ["C -1.304 2.549 -0.720", "N -0.238 1.571 -0.481", "Si -0.239 -0.023 -1.177", "N -1.735 -0.724 -0.645", "N -0.183 -0.244 -2.881", "N 1.218 -0.713 -0.588", "F 1.124 -1.139 2.457", "O 3.641 -1.524 2.029", "O -0.182 1.153 2.358", "O -0.973 -2.478 1.556", "H -2.287 2.095 -0.527", "H -1.315 2.939 -1.756", "H -1.198 3.407 -0.038", "H 0.679 2.015 -0.530", "H -2.397 -0.137 -0.139", "H -2.243 -1.330 -1.287", "H 0.665 -0.016 -3.397", "H -1.006 -0.049 -3.446", "H 1.544 -1.572 -1.027", "H 1.331 -0.784 0.426", "H 2.666 -1.373 2.192", "H 3.766 -1.303 1.094", "H 0.322 0.303 2.437", "H -0.231 1.305 1.382", "H -1.250 -1.916 0.793", "H -0.175 -2.011 1.915"], "saddle 1": ["C 0.311 1.623 2.331", "N 0.099 0.297 1.748", "Si 0.885 -0.186 0.228", "N 2.557 0.180 0.482", "N 0.397 -1.847 0.222", "N 0.062 0.900 -0.886", "F 1.785 -0.863 -1.848", "O -2.641 0.057 1.231", "O -0.193 -1.655 -3.300", "O -2.241 -0.319 -1.648", "H 1.333 1.774 2.728", "H 0.138 2.405 1.576", "H -0.398 1.807 3.156", "H 0.215 -0.416 2.469", "H 3.223 -0.181 -0.195", "H 2.916 0.088 1.430", "H -0.527 -2.059 0.594", "H 0.560 -2.370 -0.633", "H 0.585 1.069 -1.744", "H -0.195 1.801 -0.482", "H -1.660 0.148 1.419", "H -2.676 -0.104 0.268", "H -0.971 -1.292 -2.835", "H 0.585 -1.345 -2.745", "H -2.755 0.309 -2.178", "H -1.395 0.181 -1.389"], "intermediate 1": ["C -2.135 1.289 -0.226", "N -1.231 0.285 0.338", "Si 0.526 0.724 0.784", "N 0.110 2.109 1.765", "N 0.740 -0.866 1.560", "N 0.993 0.886 -0.924", "F 2.252 1.047 1.170", "O 0.789 -2.990 -0.222", "O -1.375 -1.701 -1.437", "O 2.390 -1.330 -1.866", "H -1.677 1.766 -1.107", "H -3.081 0.830 -0.564", "H -2.404 2.102 0.476", "H -1.701 -0.141 1.139", "H -0.808 2.539 1.718", "H 0.819 2.780 2.048", "H 1.526 -0.909 2.207", "H -0.081 -1.229 2.044", "H 0.238 1.039 -1.591", "H 1.720 1.578 -1.099", "H 0.860 -2.245 0.449", "H -0.005 -2.711 -0.732", "H -1.035 -1.345 -2.271", "H -1.275 -0.924 -0.753", "H 1.957 -2.058 -1.371", "H 1.888 -0.527 -1.536"], "saddle 2": ["C 2.420 -0.113 0.253", "N 1.168 0.449 -0.276", "Si -0.178 -0.693 -0.999", "N -1.238 0.712 -1.226", "N 0.857 -1.274 -2.272", "N -0.315 -1.583 0.529", "F -1.494 -1.693 -1.646", "O 0.384 1.969 1.586", "O -3.171 0.930 0.785", "O -1.214 0.042 2.621", "H 2.231 -0.644 1.199", "H 2.902 -0.823 -0.440", "H 3.143 0.689 0.474", "H 1.423 1.100 -1.024", "H -1.868 0.636 -2.023", "H -0.797 1.631 -1.251", "H 1.765 -0.872 -2.480", "H 0.499 -1.832 -3.040", "H 0.560 -1.769 1.017", "H -0.977 -0.610 1.901", "H -2.650 0.642 1.565", "H -0.197 2.635 1.189", "H -0.645 0.818 2.364", "H -2.495 0.858 0.051", "H 0.706 1.263 0.688", "H -0.819 -2.465 0.453"], "intermediate 2": ["C 2.101 -0.369 0.014", "N 0.837 0.123 -0.576", "Si -0.711 -1.146 -0.800", "N -0.816 -1.254 0.930", "N 0.311 -2.235 -1.691", "N -1.575 0.153 -1.630", "F -2.067 -2.213 -0.974", "O 0.121 2.223 1.174", "O 0.812 0.895 3.273", "O -2.380 2.047 0.340", "H 1.892 -0.881 0.961", "H 2.592 -1.078 -0.666", "H 2.789 0.469 0.207", "H 1.054 0.530 -1.490", "H -1.659 -1.643 1.339", "H -0.398 -0.567 1.550", "H 1.181 -1.938 -2.123", "H -0.131 -2.966 -2.242", "H -1.034 0.811 -2.190", "H -2.221 1.358 -0.355", "H 0.571 1.440 2.438", "H 0.602 3.051 1.037", "H -1.449 2.194 0.693", "H 1.429 0.219 2.958", "H 0.517 0.934 0.012", "H -2.368 -0.159 -2.189"], "saddle 3": ["C -0.910 -1.647 -2.923", "N -1.359 -0.689 -1.913", "Si 0.673 0.942 -0.282", "N 0.812 1.493 -1.890", "N 0.966 -0.713 0.075", "N 1.701 1.820 0.789", "F -0.817 1.354 0.232", "O -1.220 -1.741 1.723", "O -1.356 0.025 3.648", "O 1.085 0.983 3.545", "H -1.704 -2.310 -3.316", "H -0.470 -1.107 -3.778", "H -0.119 -2.289 -2.501", "H -2.101 -0.096 -2.288", "H 1.712 1.848 -2.205", "H 0.327 0.988 -2.627", "H 1.755 -0.917 0.688", "H 0.934 -1.385 -0.688", "H 1.577 2.832 0.830", "H 2.700 1.615 0.745", "H -1.302 -1.044 2.460", "H -0.500 -1.399 1.147", "H -2.011 0.714 3.465", "H -1.761 -1.173 -1.110", "H 1.260 1.254 2.617", "H 0.128 0.641 3.557"], "the products' complex": ["C 0.941 -2.667 -1.432", "N 1.538 -1.329 -1.428", "Si -1.160 1.055 0.427", "N 0.483 2.415 0.489", "N -0.738 0.834 -1.268", "N -2.142 2.405 0.952", "F -2.561 0.045 0.249", "O -0.394 0.165 1.540", "O 2.134 -0.481 1.158", "O -1.144 -2.246 1.994", "H 0.352 -2.894 -2.341", "H 1.726 -3.434 -1.338", "H 0.271 -2.771 -0.565", "H 0.800 -0.613 -1.495", "H 1.345 1.909 0.274", "H 0.438 3.223 -0.138", "H -1.484 0.486 -1.867", "H 0.593 2.777 1.439", "H -1.817 3.364 0.869", "H -3.141 2.357 0.773", "H -0.235 1.570 -1.759", "H 2.070 -0.820 0.222", "H 1.181 -0.202 1.341", "H -0.344 -2.664 2.344", "H 2.152 -1.208 -2.236", "H -0.864 -1.274 1.794"]}, "run_times": ["search by a learned potential (OrbMol-v2) plus a model of solvation (26 atoms): 539 s on 32 vCPUs (AMD EPYC).", "convergence of saddles, with the descents to their ends, by B3LYP-D4 in C-PCM water, in PySCF, 6 runs (26 atoms): 348 to 554 s each on 8 vCPUs (AMD EPYC, Intel Xeon).", "relaxation of the lowest candidates by B3LYP-D4 in C-PCM water, in PySCF, 4 runs (26 atoms): 320 to 420 s each on 8 vCPUs (AMD EPYC, Intel Xeon).", "vibrations by B3LYP-D4 in C-PCM water, in PySCF, 8 runs (16 to 26 atoms): 132 to 782 s each on 16 vCPUs (AMD EPYC, Intel Xeon).", "def2-TZVPD single points in PySCF, in four functionals in SMD water, and in ωB97M-V also in C-PCM and a vacuum, 14 runs (2 to 26 atoms): 11 to 949 s each on 4 vCPUs (AMD EPYC, Intel Xeon).", "search by a learned potential (OrbMol-v2) plus a model of solvation, 3 runs (10 to 16 atoms): 122 to 170 s each on 16 vCPUs (AMD EPYC, Intel Xeon).", "relaxation of the lowest candidates by B3LYP-D4 in C-PCM water, in PySCF, 5 runs (2 to 16 atoms): 12 to 153 s each on 4 vCPUs (AMD EPYC, Intel Xeon).", "vibrations by B3LYP-D4 in C-PCM water, in PySCF, 4 runs (2 to 11 atoms): 7 to 154 s each on 4 vCPUs (AMD EPYC, Intel Xeon).", "search by a learned potential (OrbMol-v2) plus a model of solvation, 2 runs (2 to 7 atoms): 11 to 16 s each on 4 vCPUs (AMD EPYC)."]}